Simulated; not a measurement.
{"formula": "CrP4", "space_group": "C2/c", "property": "phonon spectrum", "method": {"name": "harmonic phonons by finite displacements in r²SCAN", "program": "The DFT code for the forces and phonopy 4.13 for the interpolation, with our own scripts for the force constants and sums", "known_error": "In our tests of r²SCAN on magnetic insulators, mostly with a U, the highest optical frequency at Γ, without any longitudinal shift, was typically 1% from the measured one and at worst 35% (17 crystals), and the entropy, which lacks the spins' part, up to 22% too low (4)."}, "notes": ["The force constants are from frozen waves at 16 distinct wavevectors, on a superlattice that is at least 11 Å across.", "The k-mesh stands for a supercell 43 Å across, and not the 48 or more that we aim at in a metal, to keep within our limits on one calculation's memory and time.", "The sums over the modes are given whether or not the crystal survives to each temperature, and leave out anharmonicity, thermal expansion and the spins' part.", "An instability between the calculated wavevectors could be missed, as could a weak one to a uniform strain.", "The Debye temperature is that of a Debye spectrum with the same mean frequency, and can lie far from the usual one, which rests on the sound waves.", "The dispersion's lines are in the reciprocal axes of the conventional cell, and run from Γ up to the wave that doubles the primitive cell. A point with * is interpolated, which is least sure for the lowest branches, and can make a real mode imaginary. Without the LO–TO splitting, its longitudinal modes may be too low at ζ = 0, and any interpolated point is less sure.", "Wavevectors q are in the reciprocal axes of the conventional cell. After ≡ comes the shortest equivalent one.", "The remaining notes are on the crystal's structure and ground state.", "r²SCAN can choose the wrong magnetic order, or give one to a crystal that really has none."], "caution": "Some of these results are doubtful; see the notes after them.", "structure": {"cell": {"a": 5.188, "b": 10.848, "c": 5.924, "beta": 111.21}, "sites": [["Cr", "4e", 0, 0.0699, 0.25], ["P", "8f", 0.2269, 0.2729, 0.8115], ["P", "8f", 0.2273, 0.4163, 0.319]], "relaxed_in": "r²SCAN", "starting_structure": "a calculated one from the Materials Project"}, "values": {"has_imaginary_modes": false, "highest_frequency_cm-1": 519, "optical_frequencies_at_gamma_cm-1": [150, 152, 169, 203, 233, 262, 263, 295, 300, 300, 322, 323, 327, 331, 338, 362, 362, 420, 427, 433, 438, 446, 446, 458, 477, 481, 518], "frequencies_at_zone_boundary_cm-1": {"q = (1, 0, 0) ≡ (0, 1, 0)": [45, 141, 148, 172, 203, 206, 217, 229, 232, 249, 278, 280, 288, 295, 295, 322, 334, 342, 348, 374, 415, 438, 440, 443, 447, 454, 472, 473, 473, 519], "q = (0, 0, 1/2)": [90, 90, 121, 121, 186, 186, 236, 236, 265, 265, 277, 277, 304, 304, 330, 330, 335, 335, 359, 359, 421, 421, 430, 430, 454, 454, 463, 463, 483, 483], "q = (1/2, 1/2, 1/2)": [123, 150, 154, 179, 193, 205, 222, 227, 232, 251, 263, 281, 297, 299, 314, 331, 337, 338, 355, 370, 416, 426, 431, 432, 447, 455, 476, 480, 489, 517], "q = (1/2, 1/2, 0)": [142, 148, 170, 202, 208, 222, 233, 242, 249, 250, 264, 268, 271, 289, 309, 313, 323, 345, 353, 365, 423, 423, 426, 439, 444, 445, 472, 476, 484, 488], "q = (1, 0, 1/2) ≡ (0, 1, 1/2)": [160, 160, 181, 181, 209, 209, 225, 225, 241, 241, 276, 276, 288, 288, 301, 301, 327, 327, 367, 367, 423, 423, 442, 442, 454, 454, 471, 471, 476, 476]}, "dispersion_cm-1": {"(ζ, 0, 0)": {"ζ = 0": [0, 0, 0, 150, 152, 169, 203, 233, 262, 263, 295, 300, 300, 322, 323, 327, 331, 338, 362, 362, 420, 427, 433, 438, 446, 446, 458, 477, 481, 518], "ζ = 1/2": [142, 148, 172, 191, 213, 215, 234, 241, 249, 250, 261, 264, 277, 289, 309, 324, 325, 342, 357, 359, 420, 423, 432, 436, 444, 445, 470, 478, 480, 491], "ζ = 1": [45, 141, 148, 172, 203, 206, 217, 229, 232, 249, 278, 280, 288, 295, 295, 322, 334, 342, 348, 374, 415, 438, 440, 443, 447, 454, 472, 473, 473, 519]}, "(0, ζ, 0)": {"ζ = 0": [0, 0, 0, 150, 152, 169, 203, 233, 262, 263, 295, 300, 300, 322, 323, 327, 331, 338, 362, 362, 420, 427, 433, 438, 446, 446, 458, 477, 481, 518], "ζ = 1/2": [34, 90, 123, 151, 178, 198, 203, 231, 233, 248, 284, 297, 306, 308, 313, 331, 337, 341, 352, 370, 417, 432, 437, 441, 445, 449, 466, 474, 479, 518], "ζ = 1": [45, 141, 148, 172, 203, 206, 217, 229, 232, 249, 278, 280, 288, 295, 295, 322, 334, 342, 348, 374, 415, 438, 440, 443, 447, 454, 472, 473, 473, 519]}, "(0, 0, ζ)": {"ζ = 0": [0, 0, 0, 150, 152, 169, 203, 233, 262, 263, 295, 300, 300, 322, 323, 327, 331, 338, 362, 362, 420, 427, 433, 438, 446, 446, 458, 477, 481, 518], "ζ = 1/4*": [42, 58, 105, 145, 149, 177, 225, 239, 256, 263, 285, 293, 305, 318, 322, 328, 334, 336, 360, 360, 418, 428, 431, 433, 447, 452, 459, 474, 480, 502], "ζ = 1/2": [90, 90, 121, 121, 186, 186, 236, 236, 265, 265, 277, 277, 304, 304, 330, 330, 335, 335, 359, 359, 421, 421, 430, 430, 454, 454, 463, 463, 483, 483]}}, "density_of_states": {"bin_width_cm-1": 40, "percent_of_modes": [0, 1, 2, 6, 8, 10, 11, 12, 13, 4, 12, 16, 5]}, "mean_frequency_cm-1": 321, "mean_frequency_by_element_cm-1": {"Cr": 265, "P": 335}, "debye_temperature_of_the_mean_frequency_K": 615, "widest_gap_cm-1": 41, "branch_groups": [{"branches": 20, "range_cm-1": [0, 374], "kinetic_energy_percent": {"P": 72, "Cr": 28}}, {"branches": 10, "range_cm-1": [415, 519], "kinetic_energy_percent": {"P": 97}}], "zero_point_energy_meV_per_atom": 59.6, "vibrational_free_energy_meV_per_atom": {"50 K": 60, "100 K": 59, "200 K": 51, "298 K": 36, "600 K": -49, "1000 K": -218}, "vibrational_entropy_J_per_K_mol_atoms": {"50 K": 0.5, "100 K": 3.2, "200 K": 11.2, "298 K": 18.6, "600 K": 34.1, "1000 K": 46.4}, "isochoric_heat_capacity_J_per_K_mol_atoms": {"50 K": 1.5, "100 K": 7.1, "200 K": 16.2, "298 K": 20.2, "600 K": 23.6, "1000 K": 24.5}, "isochoric_specific_heat_at_298_K_J_per_g_K": 0.575, "mean_on_site_force_constant_N_per_m": {"Cr": 240, "P": 228}, "rms_displacement_along_one_axis_at_298_K_Å": {"Cr": 0.063, "P": 0.066}, "rms_displacement_along_one_axis_at_0_K_Å": {"Cr": 0.038, "P": 0.044}, "rms_displacement_by_axis_at_298_K_Å": {"Cr": {"a": 0.056, "b": 0.056, "c": 0.074}, "P": {"a": 0.062, "b": 0.066, "c": 0.072}}}, "ground_state": {"method": "r²SCAN", "program": "dft", "energy_above_hull_meV_per_atom": 0, "magnetic_order": "antiferromagnetic"}, "notes_on_the_results": {"notes": ["With so small a gap the electrons are smeared by 0.15 eV, as a metal's are, which can put some of them across it.", "The band gap in r²SCAN is too small for Born charges, so the LO–TO splitting is left out near Γ, and the top of each band of modes may be too low. So may the highest frequency, and any gap between the bands may be too wide or not be real.", "The zone's boundary is listed only where a wave doubles the cell. The softest mode there has 63% of its kinetic energy on P and 37% on Cr, and moves the atoms mostly along c.", "The forces are those of its calculated antiferromagnetic order at 0 K.", "The remaining notes are on the crystal's structure and ground state.", "Calculated moments can open a gap as narrow as this crystal's in one that is really a metal, as r²SCAN's do in TaSe₂, though a real gap may also be wider."]}, "run_times": {"this_property": ["r²SCAN single point, 167 runs (spin-polarised): from 21 s (20 atoms, 192 k-points) to 5.3 min (80 atoms, 48 k-points) on 16 vCPUs (AMD EPYC), summing to 6.3 h.", "phonopy, phonon spectrum and thermal properties from given force constants (10 atoms): 2 s on 4 vCPUs (AMD EPYC).", "phonopy, phonon density of states from given force constants (10 atoms): 1 s on 4 vCPUs (AMD EPYC).", "phonopy, phonon dispersion from given force constants (10 atoms): 1 s on 4 vCPUs (AMD EPYC).", "Together these used 101 vCPU-hours."]}}